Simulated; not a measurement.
{"fragment": "SiH2I", "formula": "SiH2I", "covered_by": "CH2CHCH2*, 7 in the cell, or 6.3 a nm²", "face": "CoSi₂(111)", "about": "Part of a network of reactions for the thermal atomic layer deposition of CoSi2 on itself. The slab was cut from the crystal at rev-vdW-DF2's lattice (a = 5.349 Å), and is 10.7 Å thick, with its lowest 50% of atoms held and Si outermost. In rev-vdW-DF2 it had the lowest surface energy of 18 endings of 9 low-index faces that aren't polar, each in its smallest cell, at chemical potentials midway between those of the film's equilibria with its two neighbouring solids. In rev-vdW-DF2's tests of this slab with Cl, CO and an adatom, a finer k-mesh than the energies' moved an energy of adsorption by up to 0.02 eV (1.6%), a wider cell (where the site was the same) by 0.01 eV (1.2%), and more held layers by 0.09 eV (7.5%), where the percentages are of those energies' mean size.", "method": "Plane-wave PAW DFT in our DFT code. rev-vdW-DF2 made the structures and vibrations, from starts that learned potentials proposed, and r²SCAN+rVV10, optB88-vdW and RPBE are single points on those structures. optB88-vdW is close kin to rev-vdW-DF2, so their agreement shows little. RPBE has no dispersion, so it binds large fragments too weakly, to the slab and to each other. A star marks what is adsorbed. Energies are electronic, with no zero-point energy unless they say so. PET-MAD ran with D3 dispersion. The slab is Co36Si72, with its lowest 54 atoms held, in a cell of 1.12 nm² by 30 Å, with a dipole correction. Its k-mesh is 2×2 shifted for structures and 3×3 shifted for energies, which are extrapolated from a Gaussian smearing of 0.2 eV. Each energy had a search for lower electronic states. rev-vdW-DF2's also tested for a magnet, and the other methods have spin only where it found one. In a bond or a structure the slab's atoms are marked (s) and the layer's (l), and z is from the slab's highest atom under the layer alone. Atoms count as bonded within 1.22 times the sum of their covalent radii plus 0.1 Å, and hollows of different stacking aren't told apart. Wavenumbers are with the slab held still, so by the reduced mass the stretch of a bond to one of its atoms is too low, by up to about half where that atom is much the lighter. The layer is held still too, so the stretch of a heavy atom's bond to one of its light atoms can be several times too low. The layer's copies are spectators, and whatever the equation names is added to them. Every structure has that same count, which stay whole on the slab but are arranged anew, and its energy is taken against the layer alone, as its own search arranged it, which needn't be the lowest way. What is added can squeeze the spectators into the rest of a small cell, which can cost more than on a wide face at this coverage. Only a metal atom that is added, bare or in a complex, may bond to spectators, and not if one of its ligands is their like. Any other bond to one counts as another species, and so as another step. Whether such a layer would form, or last at a process's temperature, isn't tested here.", "the_layer_alone_in_rev-vdW-DF2": {"copies_by_their_bonds": {"C to 1 Si": 5, "C to 1 Co; C to 1 Si (×2)": 2}, "it_rebuilds_the_face": "It moves atoms of the slab by up to about 0.9 Å."}, "known_errors": ["Against 9 binding energies of H, O and small molecules on Ru, Rh and Ir, derived from measurements, the mean absolute error was 0.33 eV (29% of the mean size) in rev-vdW-DF2, 0.49 (43%) in r²SCAN+rVV10, 0.33 (29%) in optB88-vdW and 0.29 (25%) in RPBE. In rev-vdW-DF2, all of them were too strong. RPBE's error is mostly that of NH₃ and two alkanes, which it binds too weakly or not at all. In rev-vdW-DF2, 7 differences between them of over 0.2 eV (0.61 on average) were 25% off, and 100% had the right sign. So rev-vdW-DF2 missed our pass mark (0.2 eV and 25%, with differences under 50% off and 85% right in sign). Trends between faces are barely tested. No measured case had a halogen, a precursor or a large ligand, or was on Mo or a compound.", "That check is of clean faces. Among spectators only two values were checked, water's binding among O on Ru and CO's barrier to burning among O on Rh (with 0.44 of a layer, against the measured 0.5), and the mean absolute error was 0.18 eV (20% of the mean size) in rev-vdW-DF2, 0.33 (37%) in r²SCAN+rVV10, 0.18 (21%) in optB88-vdW and 0.27 (30%) in RPBE. These are too few for a pass.", "A lower arrangement may exist. A fragment that is no step's reactant has seldom had such a start.", "Of 161 random states and tops on covered faces, a search twice as long from another seed found one lower by over 0.1 eV for 29 (18%), by 1.12 eV at most, and only a higher one for 25. It found one for 1 of the 2 that had none.", "In 14 random cases with no spin in the narrower cells, VASP's r²SCAN+rVV10 gave the saddles' heights over their two ends within 0.008 eV of this program's on average (1.0% of their mean size), and 0.04 eV at worst."], "search": "The learned potential PET-MAD relaxed 121 starts, and then 64 changes to the lowest. Some were set aside, as two spectators came within bonding distance (32 starts); it bonded to a spectator (22 starts); a spectator rose out of contact with the slab (19 starts); a spectator broke up (10 starts); one of the slab's atoms left its site (1 start). Another learned potential relaxed the lowest again. DFT relaxed 5 of the proposed structures.", "reaction": "SiH4(g) + HI(g) → SiH2I* + 1.5 H2(g)", "its_energy_eV": {"covered": {"rev-vdW-DF2": 0.22, "r²SCAN+rVV10": 0.27, "optB88-vdW": 0.21, "RPBE": 1.67, "range": "1.46 eV, 246% of their mean size (0.06 eV without RPBE)", "signs": "agree"}, "clean": {"rev-vdW-DF2": -1.8, "r²SCAN+rVV10": -1.96, "optB88-vdW": -1.77, "RPBE": -1.09}}, "rise_from_the_clean_face_eV": {"rev-vdW-DF2": 2.02, "r²SCAN+rVV10": 2.23, "optB88-vdW": 1.97, "RPBE": 2.75, "range": "0.78 eV, 35% of their mean size (0.26 eV without RPBE)", "signs": "agree"}, "in_rev-vdW-DF2": {"bonded": "Si to 1 Co and 1 Si; H to 1 Si", "bonded_on_the_clean_face": "Si to 1 Co and 1 Si", "bonds_to_the_slab_Å": {"Si1–Co(s)": [2.22], "Si1–Si(s)": [2.46], "H2–Si(s)": [1.68]}, "own_bonds_Å": {"Si1–H2": 1.72, "Si1–H3": 1.48, "Si1–I4": 2.55}, "bader_charge_e": -0.32, "bader_charges_e": {"Si1": 1.4, "H2": -0.69, "H3": -0.61, "I4": -0.42}, "work_function_eV": {"the_layer_alone": 4.17, "with_it": 4.29}, "wavenumbers_cm-1": "47 55 87 232 242 386 541 737 767 1074 1407 2218", "to_the_nearest_spectators_Å": ["H2–H(l) 2.22", "H2–H(l) 2.23", "H3–C(l) 2.31"], "structure_Å": "Si1 0.00 0.00 1.61; H2 -1.17 -1.26 1.50; H3 -1.12 0.92 1.90; I4 0.56 -0.44 4.06; Co(s) 0.82 -0.01 -0.46; Si(s) -1.18 -1.21 -0.17; H(l) -2.36 -3.11 1.82; H(l) -3.39 -1.17 1.76; C(l) -2.87 1.71 3.19"}, "notes_on_the_results": {"doubts": ["SiH2I*, with the layer, moves an atom of the slab by about 0.84 Å, so it doesn't simply lie on the face as that was cut."]}, "run_times": ["a search for a fragment's layers with the learned potential PET-MAD (196 atoms): 9,457 s on 16 vCPUs (AMD EPYC).", "anneals by molecular dynamics, and relaxations with a learned potential, and not DFT (164 atoms): 122 s on one shared H100.", "relaxations with a learned potential, and not DFT, 2 runs (164 to 168 atoms): 2 s each on one shared H100.", "rev-vdW-DF2 relaxation of a slab in our DFT code, 10 runs (164 to 168 atoms): 140 to 709 s each on 16 vCPUs (AMD EPYC, Intel Xeon).", "rev-vdW-DF2 single point on a slab in our DFT code, with a search for lower electronic states, 3 runs (164 to 168 atoms): 62 to 554 s each on 16 vCPUs (AMD EPYC, Intel Xeon).", "a search for a fragment's poses with the learned potential PET-MAD (112 atoms): 257 s on 16 vCPUs (AMD EPYC).", "a search for a fragment's poses among spectators with the learned potential PET-MAD (168 atoms): 3,754 s on 16 vCPUs (Intel Xeon).", "r²SCAN+rVV10 single point on a slab in our DFT code, with a search for lower electronic states, 2 runs (164 to 168 atoms): 289 to 380 s each on 16 vCPUs (AMD EPYC, Intel Xeon).", "optB88-vdW single point on a slab in our DFT code, with a search for lower electronic states, 2 runs (164 to 168 atoms): 53 to 96 s each on 16 vCPUs (AMD EPYC).", "RPBE single point on a slab in our DFT code, with a search for lower electronic states, 2 runs (164 to 168 atoms): 59 to 72 s each on 16 vCPUs (AMD EPYC).", "rev-vdW-DF2 force constants of an adsorbate by finite differences in our DFT code (168 atoms): 635 s on 16 vCPUs (Intel Xeon)."]}